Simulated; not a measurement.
{"formula": "Hf3Co4Ge2Si2", "space_group": "Immm", "property": "orbital make-up of the electronic states", "method": {"name": "r²SCAN, with Löwdin's projections of the states", "program": "our DFT code", "known_error": "In our tests on 61 crystals, our DFT code and VASP agreed within 0.05 eV on a centre and 1 point on a share nine times in ten, but another choice of orbitals often changes a share by 10 to 60% of itself, and typically moves a centre by 0.1 eV, or by 0.3 for an early metal's d and 0.7 for a metal's p."}, "notes": ["Our DFT code projects the states on free atoms' orbitals, made orthogonal by Löwdin's method, and our own script averages over energy, so counts and shares are approximate.", "A shell's centre is the mean energy of the middle 80% of its filled states, over all its element's atoms, and its marks are the means around their 10% and 90% points. Its count includes its share of the bonds, so a formally empty shell has one too.", "Energies are from the Fermi level, and states are counted down to −12 eV, or −17 for Hf 5d, Ge 4s, Ge 4p and Si 3p. A shell may have gaps between its marks, so its centre is a mean and needn't be a level. Weight in a distant band can pull a mark far out, and the centre too.", "Densities of states are of both spins, and are converged to about 5%, except beside narrow peaks and in dips. Those at the Fermi level are averaged over about 0.1 eV, so beside a steep edge they take in its tail.", "The rest of the states lies in shells that aren't named, such as most elements' outer s, or in no orbital, as between the atoms. Most metals' empty p shells aren't projected on, so their neighbours' counts and shares take in part of that weight.", "These states are calculated without spin–orbit coupling, which would split Hf 5d.", "The remaining notes are on the crystal's structure and ground state.", "r²SCAN can give a metal moments that are too large, or that the real one lacks, and can choose the wrong order."], "structure": {"cell": {"a": 3.785, "b": 6.444, "c": 12.72}, "sites": [["Hf", "2a", 0, 0, 0], ["Hf", "4j", 0.5, 0, 0.3695], ["Co", "8l", 0, 0.3025, 0.3206], ["Ge", "4h", 0, 0.2014, 0.5], ["Si", "4i", 0, 0, 0.2164]], "relaxed_in": "r²SCAN", "starting_structure": "a calculated one from the Open Quantum Materials Database"}, "values": {"filled_shells": {"Hf 5d": {"electrons_per_atom": 3.2, "centre_eV": -2.96, "lower_mark_eV": -7.7, "upper_mark_eV": -0.7}, "Co 3d": {"electrons_per_atom": 7.9, "centre_eV": -1.99, "lower_mark_eV": -3.9, "upper_mark_eV": -0.7}, "Ge 4s": {"electrons_per_atom": 1.3, "centre_eV": -9.55, "lower_mark_eV": -11.6, "upper_mark_eV": -5.5}, "Ge 4p": {"electrons_per_atom": 3.1, "centre_eV": -3.67, "lower_mark_eV": -6.8, "upper_mark_eV": -1.3}, "Si 3p": {"electrons_per_atom": 3.1, "centre_eV": -4.04, "lower_mark_eV": -6.1, "upper_mark_eV": -1.4}}, "states_at_the_fermi_level_per_eV_per_atom": 0.4, "mean_states_per_eV_per_atom_in_ranges_from_the_fermi_level": {"−1.5 to 0 eV": 0.99, "−0.3 to 0 eV": 0.49, "0 to 0.3 eV": 0.5, "0 to 1.5 eV": 0.44}, "shares_at_the_fermi_level_percent": {"Co 3d": 56, "Hf 5d": 24, "Si 3p": 8, "Ge 4p": 6, "the rest": 6}, "states_at_the_fermi_level_per_eV_per_atom_of_its_element": {"Hf 5d": 0.35, "Co 3d": 0.61, "Ge 4s": 0.009, "Ge 4p": 0.13, "Si 3p": 0.17}}, "ground_state": {"method": "r²SCAN", "program": "our DFT code", "energy_above_hull_meV_per_atom": 0, "magnetic_order": "ferromagnetic"}, "notes_on_the_results": {"notes": ["Within 1.5 eV of the Fermi level the density of states, per eV and atom and averaged over about 0.1 eV, is highest (1.48) at −1.35 eV. Within 1.5 eV of the Fermi level it is lowest (0.35) at +0.95 eV."]}, "run_times": {"this_property": ["Our DFT code, r²SCAN single point with density of states (11 atoms, 10×10×10 k-mesh, 18×18×18 k-mesh for the density of states, spin-polarised): 3.1 min on 16 vCPUs (AMD EPYC)."]}}